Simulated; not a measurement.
{"formula": "Bi2AsSe", "space_group": "R-3m", "property": "relaxed structure and formation energy", "method": {"name": "r²SCAN+rVV10", "program": "dft", "known_error": "On compounds with a large volume per atom in our tests, it missed measured formation enthalpies by 0.06 eV per atom and volumes by 1.7% on average. Its competing phases and elements may have used any of our builds. Put on one zero, their energies agreed within 0.13 meV per atom in nine of ten, but about one magnetic run in fifty ended in another state."}, "notes": ["DFT took every step of the relaxation. No distortion of lower symmetry was looked for, except any that an order of spins or orbitals brings, so the crystal may be unstable against one.", "The values with spin–orbit coupling rest on a further run, with no atom moved. All the others leave it out. In our tests on four compounds of Pb, formation energies lay 0.12 eV per atom below measured enthalpies on average without the coupling, and 0.03 below with it.", "The hull is built from a list of measured and predicted phases of these elements, in the same method. Most of those were relaxed by a learned potential and then loosely by DFT, which in a few left the potential's cell as it was.", "Without spin–orbit coupling, which lowers free atoms of Tl, Pb, Bi and Po, the cohesive energy is too high.", "The states at the Fermi level are averaged over about 0.1 eV.", "The formation energy is relative to rhombohedral Bi, grey As and trigonal Se.", "Our list of phases has no other structure of this formula, so none was compared."], "structure": {"cell": {"a": 4.084, "c": 22.538}, "sites": [["Bi", "6c", 0, 0, 0.2536], ["As", "3a", 0, 0, 0], ["Se", "3b", 0, 0, 0.5]], "relaxed_in": "r²SCAN+rVV10", "before_relaxation": {"source": "a calculated one from the Alexandria database", "space_group": "R-3m", "cell": {"a": 4.124, "c": 22.845}, "sites": [["Bi", "6c", 0, 0, 0.2534], ["As", "3a", 0, 0, 0], ["Se", "3b", 0, 0, 0.5]]}}, "values": {"formation_energy_eV_per_atom": -0.109, "energy_above_hull_meV_per_atom": 97, "cohesive_energy_eV_per_atom": 2.82, "band_gap_eV": 0.0, "states_at_fermi_level_per_eV_per_atom": 0.48, "unenhanced_sommerfeld_coefficient_mJ_per_K2_per_mol_of_atoms": 1.12, "density_g_per_cm3": 8.75, "volume_Å3_per_atom": 27.13, "magnetic_order": "none", "formation_energy_with_spin_orbit_eV_per_atom": -0.087, "band_gap_with_spin_orbit_eV": 0.0, "states_at_fermi_level_with_spin_orbit_per_eV_per_atom": 0.43, "dimensions_of_bonding": 3, "is_polar": false, "nearest_neighbours_Å": {"Bi–As": 2.96, "Bi–Se": 3.07}, "neighbours": {"Bi": "3 As at 2.96 Å and 3 Se at 3.07 Å [BiAs₃Se₃ octahedron, angles 84 to 95°]", "As": "6 Bi at 2.96 Å", "Se": "6 Bi at 3.07 Å"}, "lowest_mixture_of_other_formulas": [{"formula": "BiAs", "space_group": "R3m", "share_of_atoms": 0.5, "formation_energy_eV_per_atom": -0.046, "structure_is_by_analogy": true}, {"formula": "Bi2Se3", "space_group": "R-3m", "share_of_atoms": 0.417, "formation_energy_eV_per_atom": -0.439, "structure_is_from": "the Materials Project"}, {"formula": "Bi", "share_of_atoms": 0.083}], "energy_above_that_mixture_meV_per_atom": 97}, "notes_on_the_results": {"notes": ["Through its 3 As and 3 Se, Bi shares edges with 12 Bi, and corners with 6 Bi (Bi–As/Se–Bi 180°).", "No moments survive from a start with parallel spins."]}, "run_times": {"relaxation_and_ground_state": ["The learned potential PET-MAD, first guess at the structure, which DFT may not use (4 atoms): 16 s on 4 vCPUs (AMD EPYC).", "r²SCAN+rVV10 single point, 6 runs (4 atoms): from 6 s (338 k-points, light settings) to 10 s (320 k-points, spin-polarised, light settings) on 4 vCPUs (AMD EPYC), summing to 49 s.", "r²SCAN+rVV10 relaxation, 4 runs (4 atoms): from 13 s (392 k-points, spin-polarised, 8 steps) to 16 s (2,048 k-points, 6 steps) on 16 vCPUs (AMD EPYC), summing to 55 s.", "r²SCAN+rVV10 relaxation, 3 runs (4 atoms): from 9 s (392 k-points, 2 steps) to 20 s (392 k-points, 9 steps) on 4 vCPUs (AMD EPYC), summing to 42 s.", "r²SCAN+rVV10 single point with band energies (4 atoms, 400 k-points, bands at 213 k-points): 18 s on 4 vCPUs (AMD EPYC).", "r²SCAN+rVV10 single point with density of states (4 atoms, 1,372 k-points): 16 s on 4 vCPUs (AMD EPYC).", "r²SCAN+rVV10+SOC single point with density of states (4 atoms, 1,372 k-points): 19 s on 16 vCPUs (AMD EPYC).", "Together these used 29 vCPU-minutes."]}}